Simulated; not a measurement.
{"property": "binding energies and charge levels of a defect pair", "host": "cubic BN", "formula": "BN", "space_group": "F-43m", "defect": "O on a site of N next to a vacancy of N", "symbol": "O_N–v_N", "method": "The defects' values and the gaps are calculated by DFT, and not measured. The main ones are the hybrid HSE06's, with PBE0's and r²SCAN's beside them where those were obtained. The program is the DFT code, a plane-wave PAW code, at 420 eV, with one mean-value k-point in each supercell. In every functional the cell is held at r²SCAN's lattice, and the host's sites and the distances between them are r²SCAN's. At each charge r²SCAN relaxed many starts in the small cell (sites, bonds made or broken, spins and random moves), and the best of those in the main cell. HSE06 then relaxed the best few at the charges that might be stable, with further starts where a carrier might settle on one atom. PBE0, whose gap is wider, relaxed HSE06's lowest states again. Charged cells have Kumagai and Oba's correction (Phys. Rev. B 89, 195205), by our own code, with the static permittivity. Band edges are the perfect crystal's in the same functional, a hybrid's from a coarse mesh plus r²SCAN's change to a fine one, and they aren't shifted to the measured gap. As a check of the size, r²SCAN's lowest structures were relaxed again in the large cell. There is no spin–orbit coupling, dispersion term or vibrational energy. Each run's spin is collinear and fixed. Open shells with no net spin were tried only on dangling bonds in a covalent crystal, or where some moments had turned over by themselves. Holes on separate anions were mostly tried only with parallel spins, so their net spin is undecided.", "known_error": "Against 60 measured levels of pairs, most of them in Si and none a deep one in an oxide, this method's HSE06 missed by 0.09 eV on average and by at most 0.42, so close levels or spins may be in the wrong order, and 14 of the 60 came out metastable or at or beyond a band's edge. Against 18 measured binding energies HSE06 missed by 0.21 eV on average and by at most 0.74, nearly always binding too strongly. Other functionals' values weren't checked against measurements. Levels in wide-gap oxides and nitrides are probably less sure, since they move with the share of exact exchange. The large cell moved about 95% of r²SCAN's levels and bindings by 0.09 eV or less, though it tends to move a layered host's further. Searching 61 defects again, with three times the random moves, found a lower state in HSE06 for 5 of them, by 0.2 to 0.5 eV, and at 7 of 183 stable charges.", "definitions": "The two parts are nearest neighbours of their kinds of site, and an interstitial lies beside its partner or on an atom beside it. A binding energy is the separate parts' energy less the pair's, so it's positive where they attract. At a fixed charge the parts share it in the cheapest way that their counted states allow, which may leave a hole (h⁺) or an electron (e⁻) to the crystal. At a given Fermi level each has its own stable charge, and electrons come and go at that level. A neutral defect is the lowest of its neutral state and its charged ones with their carriers given to the crystal, at the band's edge or self-trapped. Each charge has the lowest sites, shape and spin that were found for it, so a level may join states on unlike sites. Levels are thermodynamic. Stable charges, structures and unlabelled values are HSE06's. A level at or just beyond an edge is of a localised state, and may lie inside the real gap, above all where HSE06's is too narrow. Another functional's values are for the same charges, from its own valence band, and may lie outside its own gap. They're left out where no such state was obtained in it, or its lowest isn't counted. A state isn't counted if a carrier has over 30% of its weight spread on the far half of the atoms, so shallow, hydrogen-like levels are missing, and such a donor or acceptor shows as charged across the gap. Nor is one in which the host breaks down at an extreme charge, by joining its anions with more holes than the parts bring or by further atoms leaving their sites, though most that have a milder charge's shape do count, as do most pairs with v_O at +2. Such states weren't searched in full. A state's energy is its cell's less the perfect cell's, with its electrons exchanged at the valence band's top and no reservoir for its atoms. Its nearest atoms are in Å from its middle. An atom's moment is the spin in its share of the cell, which can be a neighbour's dangling bond's. A small v is a vacancy.", "notes_with_values_in_HSE06_unless_they_name_another_method": ["Some of these results are doubtful; see the notes after them."], "band_gap_eV": {"HSE06": 5.79, "PBE0": 6.56, "r2SCAN": 5.0}, "binding_energies": {"at_fixed_charge": [{"reaction": "O_N(+1) + v_N(+1) → O_N–v_N(+2)", "binding_eV": {"HSE06": -0.73, "PBE0": -0.73, "r2SCAN": -0.72, "r2SCAN_in_the_large_cell": -0.73}}, {"reaction": "O_N(+1) + v_N(-1) → O_N–v_N(0)", "binding_eV": {"HSE06": 2.56, "PBE0": 2.56, "r2SCAN": 2.49, "r2SCAN_in_the_large_cell": 2.47}}], "by_fermi_level_in_HSE06": [{"fermi_level": "the valence band's top", "reaction": "O_N(+1) + v_N(+3) + 2 e⁻ → O_N–v_N(+2)", "binding_eV": {"HSE06": -1.86}}, {"fermi_level": "mid-gap", "reaction": "O_N(+1) + v_N(+1) → O_N–v_N(+2)", "binding_eV": {"HSE06": -0.73}}, {"fermi_level": "the conduction band's bottom", "reaction": "O_N(-1) + v_N(-1) → O_N–v_N(0) + 2 e⁻", "doubt": "Undecided, since in HSE06 it would move by +1.9 eV with the rearranged states that aren't counted.", "binding_eV": {"HSE06": 1.8}}], "between_neutral_defects_in_HSE06": {"binding_eV": {"HSE06": 3.27}, "with_their_carriers_in_the_crystal": []}}, "stable_charges_in_HSE06": [2, 0], "charge_transition_levels": [{"transition": "(+2/0)", "above_valence_band_eV": {"HSE06": 3.04, "PBE0": 3.41, "r2SCAN": 2.48, "r2SCAN_in_the_large_cell": 2.47}, "below_conduction_band_in_HSE06_eV": 2.76}], "levels_of_metastable_charges_between": [{"transition": "(+2/+1)", "above_valence_band_eV": {"HSE06": 3.17, "r2SCAN": 2.56}, "below_conduction_band_in_HSE06_eV": 2.62}, {"transition": "(+1/0)", "above_valence_band_eV": {"HSE06": 2.9, "r2SCAN": 2.4}, "below_conduction_band_in_HSE06_eV": 2.89}], "levels_at_or_just_beyond_an_edge_in_HSE06": [{"transition": "(+3/+2)", "above_valence_band_eV": {"HSE06": -0.03, "PBE0": 0.34, "r2SCAN": -0.55, "r2SCAN_in_the_large_cell": -0.56}, "below_conduction_band_in_HSE06_eV": 5.82, "below_conduction_band_in_PBE0_eV": 6.21}, {"transition": "(0/-2)", "above_valence_band_eV": {"HSE06": 6.13, "r2SCAN": 5.52}, "below_conduction_band_in_HSE06_eV": -0.34}], "parts_alone": {"O_N": {"stable_charges_in_HSE06": [1, -1], "charge_transition_levels": [{"transition": "(+1/-1)", "above_valence_band_eV": {"HSE06": 5.41, "PBE0": 5.8, "r2SCAN": 4.83, "r2SCAN_in_the_large_cell": 4.83}, "below_conduction_band_in_HSE06_eV": 0.38}], "levels_of_metastable_charges_between": [{"transition": "(+1/0)", "above_valence_band_eV": {"HSE06": 5.42, "PBE0": 5.82, "r2SCAN": 4.78, "r2SCAN_in_the_large_cell": 4.78}, "below_conduction_band_in_HSE06_eV": 0.37}, {"transition": "(0/-1)", "above_valence_band_eV": {"HSE06": 5.4, "PBE0": 5.77, "r2SCAN": 4.87, "r2SCAN_in_the_large_cell": 4.88}, "below_conduction_band_in_HSE06_eV": 0.39}]}, "v_N": {"stable_charges_in_HSE06": [3, 2, 1, 0, -1], "charge_transition_levels": [{"transition": "(+3/+2)", "above_valence_band_eV": {"HSE06": 0.49, "PBE0": 0.87, "r2SCAN": -0.15, "r2SCAN_in_the_large_cell": -0.16}, "below_conduction_band_in_HSE06_eV": 5.31}, {"transition": "(+2/+1)", "above_valence_band_eV": {"HSE06": 0.64, "PBE0": 1.02, "r2SCAN": 0.11, "r2SCAN_in_the_large_cell": 0.1}, "below_conduction_band_in_HSE06_eV": 5.15}, {"transition": "(+1/0)", "above_valence_band_eV": {"HSE06": 4.66, "PBE0": 5.03, "r2SCAN": 3.99, "r2SCAN_in_the_large_cell": 3.98}, "below_conduction_band_in_HSE06_eV": 1.14}, {"transition": "(0/-1)", "above_valence_band_eV": {"HSE06": 4.71, "PBE0": 5.09, "r2SCAN": 4.18, "r2SCAN_in_the_large_cell": 4.16}, "below_conduction_band_in_HSE06_eV": 1.08}], "levels_at_or_just_beyond_an_edge_in_HSE06": [{"transition": "(-1/-3)", "above_valence_band_eV": {"HSE06": 5.92, "PBE0": 6.3, "r2SCAN": 5.24}, "below_conduction_band_in_HSE06_eV": -0.13, "below_conduction_band_in_PBE0_eV": 0.26}]}}, "states": [{"method": "HSE06", "charge": 4, "stable_for_fermi_levels_eV": null, "net_spin_μB": 0, "structure": "One O lies on a 4-fold site of N, with 4 B at 1.44 to 1.88 Å. A 4-fold site of N is empty, 2.45 Å from the O.", "energy_eV": {"HSE06": 204.451}, "of_which_Kumagai_Oba_correction_eV": 3.482}, {"method": "HSE06", "charge": 3, "stable_for_fermi_levels_eV": null, "net_spin_μB": 1, "structure": "One O lies on a 4-fold site of N, with 4 B at 1.50 to 1.75 Å. A 4-fold site of N is empty, 2.50 Å from the O. Its largest moments, in μB, are 0.26 on B, 0.15 on B, 0.15 on B and 0.13 on B.", "energy_eV": {"HSE06": 204.349}, "of_which_Kumagai_Oba_correction_eV": 1.91}, {"method": "HSE06", "charge": 2, "stable_for_fermi_levels_eV": [0.0, 3.04], "net_spin_μB": 0, "structure": "One O lies on a 4-fold site of N, with 4 B at 1.57 to 1.70 Å. A 4-fold site of N is empty, 2.51 Å from the O.", "energy_eV": {"HSE06": 204.32}, "of_which_Kumagai_Oba_correction_eV": 0.804, "nearest_atoms": ["O 0.00 -0.89 0.89", "B 0.94 0.00 0.00", "B -0.94 -1.87 -0.04", "B -0.94 0.04 1.87", "B -0.96 -0.09 -1.86", "B -0.96 1.86 0.09", "B 0.97 -1.88 1.88", "B 0.99 1.87 -1.87"]}, {"method": "HSE06", "charge": 1, "stable_for_fermi_levels_eV": null, "net_spin_μB": 1, "structure": "One O lies on a 4-fold site of N, with 3 B at 1.54 to 1.55 Å. A 4-fold site of N is empty, 2.68 Å from the O. Of the host's other atoms, these have drawn together: B–B from 2.55 to 1.93 Å. Its largest moments, in μB, are 0.33 on B, 0.17 on B, 0.11 on B and 0.11 on B.", "energy_eV": {"HSE06": 207.493}, "of_which_Kumagai_Oba_correction_eV": 0.162}, {"method": "HSE06", "charge": 0, "stable_for_fermi_levels_eV": [3.04, 5.79], "net_spin_μB": 0, "structure": "One O lies on a 4-fold site of N, with 3 B at 1.52 Å. A 4-fold site of N is empty, 2.72 Å from the O. Of the host's other atoms, these have drawn together: B–B from 2.55 to 1.72 Å.", "energy_eV": {"HSE06": 210.397}, "of_which_Kumagai_Oba_correction_eV": 0, "nearest_atoms": ["O -0.96 -0.96 0.06", "B 0.59 0.59 -0.94", "B -1.77 -1.77 -0.94", "B -1.78 0.03 0.87", "B 0.03 -1.78 0.87", "B 0.02 1.80 0.88", "B 1.80 0.02 0.88", "B 1.80 1.80 -1.16"]}, {"method": "HSE06", "charge": -1, "stable_for_fermi_levels_eV": null, "net_spin_μB": 1, "structure": "One O lies 0.52 Å from a 4-fold site of N, with 3 B at 1.46 to 1.48 Å. A 4-fold site of N is empty, 2.19 Å from the O. Of the host's other atoms, these have drawn together: B–B from 2.55 to 1.74 Å. Its largest moments, in μB, are 0.53 on B.", "energy_eV": {"HSE06": 217.759}, "of_which_Kumagai_Oba_correction_eV": 0.32}, {"method": "HSE06", "charge": -2, "stable_for_fermi_levels_eV": null, "net_spin_μB": 0, "structure": "One O lies 0.52 Å from a 4-fold site of N, with 3 B at 1.47 to 1.49 Å. Of the host's other atoms, these have drawn together: B–B from 2.55 to 1.74 Å and N–B from 2.55 to 1.65 Å. Of the host's other atoms, these have drawn apart: B–B from 1.56 to 2.95 Å.", "energy_eV": {"HSE06": 222.667}, "of_which_Kumagai_Oba_correction_eV": 1.127}], "search": {"charges_tried": [-2, -1, 0, 1, 2, 3, 4, 5, 6], "r2SCAN_relaxations_in_the_small_cell": 341, "r2SCAN_relaxations_in_the_main_cell": 40, "HSE06_relaxations": 12}, "host_crystal": {"lattice": "relaxed in r²SCAN", "primitive_cell_Å": ["1.8048 -1.8048 0.0000", "-1.8048 0.0000 -1.8048", "1.8048 1.8048 0.0000"], "atoms_Å": ["B 0.0000 0.0000 0.0000", "N 0.9024 -0.9024 -0.9024"], "static_permittivity_in_r2SCAN_xx_yy_zz": [6.9, 6.9, 6.9], "supercells": {"small": {"atoms": 96, "nearest_image_Å": 8.8}, "main": {"atoms": 216, "nearest_image_Å": 10.8, "matrix": [[-3, 0, 3], [-3, 0, -3], [-3, -6, -3]], "k_point": [0.23, -0.23, -0.25]}, "large": {"atoms": 512, "nearest_image_Å": 14.4}}}, "notes_on_the_results": {"notes_with_values_in_HSE06_unless_they_name_another_method": ["O_N–v_N(-2) is metastable: in r²SCAN the same atoms are 5.17 eV lower as another defect, which isn't counted and wasn't itself searched. There: One B lies on a 4-fold site of N, with 3 B at 1.59 to 1.60 Å. One O lies on a 4-fold site of N, with 3 B at 1.53 Å. A 4-fold site of B is empty, 1.58 Å from the B and 1.73 Å from the O. Those two atoms are 2.70 Å apart.", "O_N–v_N(-2) has no site that counts as empty, since an atom has moved to within 1 Å of the vacancy's.", "In HSE06, for Fermi levels from 3.92 to 5.79 eV, the atoms of O_N–v_N are lowest at the charge -1, by up to 1.87 eV, with an atom on or near another's site. That is taken as another defect and isn't counted, so the charges that are given as stable there are only metastable. There: One B lies 0.35 Å from a 4-fold site of N, with 3 B at 1.63 to 1.77 Å. One O lies on a 4-fold site of N, with 3 B at 1.52 Å. A 4-fold site of B is empty, 1.25 Å from the B and 1.75 Å from the O. Those two atoms are 2.55 Å apart. Its largest moments, in μB, are 0.28 on B, 0.18 on B and 0.18 on B.", "In r²SCAN, at some Fermi levels, the atoms of O_N–v_N are lower as another defect of charge -2, which isn't counted. There: One B lies on a 4-fold site of N, with 3 B at 1.59 to 1.60 Å. One O lies on a 4-fold site of N, with 3 B at 1.53 Å. A 4-fold site of B is empty, 1.58 Å from the B and 1.73 Å from the O. Those two atoms are 2.70 Å apart.", "v_N(-3) is metastable: in r²SCAN the same atoms are 3.29 eV lower as another defect, which isn't counted and wasn't itself searched. There: One B lies on a 4-fold site of N, with 3 B at 1.60 Å. A 4-fold site of B is empty, 1.56 Å from the B.", "v_N(-3) has no site that counts as empty, since an atom has moved to within 1 Å of the vacancy's.", "In r²SCAN, at some Fermi levels, the atoms of v_N are lower as another defect of charge -3, which isn't counted. There: One B lies on a 4-fold site of N, with 3 B at 1.60 Å. A 4-fold site of B is empty, 1.56 Å from the B."]}, "run_times": ["search of many r²SCAN relaxations, four at a time, in the small cell, 14 runs (95 to 96 atoms): 264 to 799 s each on 16 vCPUs (AMD EPYC).", "r²SCAN relaxation, in the main cell, 42 runs: 24 to 136 s each on 8 vCPUs (AMD EPYC, Intel Xeon).", "HSE06 band edges, in the primitive cell (2 atoms): 5 s on 32 vCPUs (AMD EPYC).", "r²SCAN band edges, in the primitive cell, 2 runs (2 atoms): 6 to 28 s each on 32 vCPUs (AMD EPYC).", "HSE06 relaxation, in the main cell, 13 runs: 4 to 18 s each on one H100.", "r²SCAN relaxation, in the large cell, 5 runs: 4 to 8 s each on one H100.", "PBE0 relaxation, in the main cell, 5 runs: 4 to 6 s each on one H100.", "PBE0 band edges, in the primitive cell (2 atoms): 5 s on 32 vCPUs (AMD EPYC)."]}